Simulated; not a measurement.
{"formula": "Cu2HgSnSe2S2", "space_group": "Fmm2", "property": "Raman spectrum", "method": {"name": "harmonic modes at Γ, from force constants, Born charges and Raman tensors by perturbation theory in r²SCAN, with Placzek's formula for a powder's areas at 532 nm and 300 K, off resonance", "program": "The DFT code, with our own scripts for the modes, their symmetries and their areas", "known_error": "In our tests on 40 insulators, half of 110 measured Raman lines were met within 1.4%, and nine in ten within 7%."}, "notes": ["Strongest means of largest area. Widths aren't calculated, and a narrow line may stand taller.", "Only a few kinds of bond are examined in naming a mode's motion, so it may also stretch others.", "Polar modes are given at their transverse frequencies, with only the Raman area that is scattered within about 15 cm⁻¹ of those. Their longitudinal and oblique waves scatter at other frequencies, and are left out of the lines, the total and the shares.", "The k-points can move a metal's low modes far: in our tests a denser mesh raised one by half in one metal, and made a large imaginary one real in another.", "The values leave out spin–orbit coupling.", "The remaining notes are on the crystal's structure and ground state.", "r²SCAN puts Cu's and Ag's filled d levels too high, so such a compound's gap is typically 0.6 to 1.1 eV too narrow, and can close."], "caution": "Some of these results are doubtful; see the notes after them.", "structure": {"cell": {"a": 8.085, "b": 8.092, "c": 11.226}, "sites": [["Cu", "8b", 0.25, 0.25, 0], ["Hg", "4a", 0, 0, 0.2313], ["Sn", "4a", 0, 0, 0.7334], ["Se", "8c", 0, 0.2435, 0.8793], ["S", "8d", 0.2387, 0, 0.5965]], "relaxed_in": "r²SCAN", "starting_structure": "a calculated one from the Open Quantum Materials Database"}, "values": {"lines_allowed_by_symmetry": 21, "strongest_line_cm-1": null, "strongest_line_percent_of_area": null, "strongest_line_efficiency_1e-9_per_cm_per_sr": null, "total_efficiency_1e-9_per_cm_per_sr": null, "lines": [{"frequency_cm-1": 36, "symmetry": "B1", "area_percent_of_strongest": null, "kinetic_energy_and_motion": "Hg 53%, Cu 24%, Se 21%"}, {"frequency_cm-1": 42, "symmetry": "B2", "area_percent_of_strongest": null, "kinetic_energy_and_motion": "Hg 45%, Cu 36%"}, {"frequency_cm-1": 50, "symmetry": "A1", "area_percent_of_strongest": null, "kinetic_energy_and_motion": "Hg 55%, Sn 27%"}, {"frequency_cm-1": 66, "symmetry": "A2", "area_percent_of_strongest": null, "kinetic_energy_and_motion": "Cu 83%"}, {"frequency_cm-1": 80, "symmetry": "B2", "area_percent_of_strongest": null, "kinetic_energy_and_motion": "Cu 36%, Sn 33%, Se 23%"}, {"frequency_cm-1": 82, "symmetry": "B1", "area_percent_of_strongest": null, "kinetic_energy_and_motion": "Sn 50%, Cu 28%"}, {"frequency_cm-1": 124, "symmetry": "B2", "area_percent_of_strongest": null, "kinetic_energy_and_motion": "Cu 63%, Se 17%, Hg 15%"}, {"frequency_cm-1": 132, "symmetry": "A1", "area_percent_of_strongest": null, "kinetic_energy_and_motion": "Cu 77%"}, {"frequency_cm-1": 134, "symmetry": "B1", "area_percent_of_strongest": null, "kinetic_energy_and_motion": "Cu 77%"}, {"frequency_cm-1": 165, "symmetry": "B1", "area_percent_of_strongest": null, "kinetic_energy_and_motion": "Se 49%, Cu 45%; stretches Cu–Se"}, {"frequency_cm-1": 165, "symmetry": "B2", "area_percent_of_strongest": null, "kinetic_energy_and_motion": "Se 67%, Cu 22%; stretches Cu–Se"}, {"frequency_cm-1": 173, "symmetry": "A1", "area_percent_of_strongest": null, "kinetic_energy_and_motion": "Se 83%"}, {"frequency_cm-1": 173, "symmetry": "A2", "area_percent_of_strongest": null, "kinetic_energy_and_motion": "Se 86%; stretches Cu–Se"}, {"frequency_cm-1": 212, "symmetry": "A1", "area_percent_of_strongest": null, "kinetic_energy_and_motion": "Se 65%, Sn 24%"}, {"frequency_cm-1": 219, "symmetry": "B2", "area_percent_of_strongest": null, "kinetic_energy_and_motion": "Se 53%, Sn 38%"}, {"frequency_cm-1": 230, "symmetry": "B1", "area_percent_of_strongest": null, "kinetic_energy_and_motion": "S 85%"}, {"frequency_cm-1": 246, "symmetry": "B2", "area_percent_of_strongest": null, "kinetic_energy_and_motion": "S 69%, Cu 20%; stretches Cu–S"}, {"frequency_cm-1": 247, "symmetry": "A1", "area_percent_of_strongest": null, "kinetic_energy_and_motion": "S 91%"}, {"frequency_cm-1": 276, "symmetry": "A2", "area_percent_of_strongest": null, "kinetic_energy_and_motion": "S 96%; stretches Cu–S"}, {"frequency_cm-1": 305, "symmetry": "B1", "area_percent_of_strongest": null, "kinetic_energy_and_motion": "S 83%, Sn 16%"}, {"frequency_cm-1": 312, "symmetry": "A1", "area_percent_of_strongest": null, "kinetic_energy_and_motion": "S 84%"}], "optical_modes_by_where_symmetry_allows_them": {"Raman": "3A2", "Raman and infrared": "6A1 + 6B1 + 6B2"}, "mean_electronic_permittivity": null}, "ground_state": {"method": "r²SCAN", "program": "dft", "energy_above_hull_meV_per_atom": 25, "magnetic_order": "none"}, "notes_on_the_results": {"notes": ["In r²SCAN the crystal has almost no gap, so any laser would be in resonance.", "In r²SCAN the gap is only 0.07 eV, under our limit of 0.1 eV, below which the response to a field may not be converged.", "In r²SCAN the least direct gap is only 0.07 eV, under our limit of 0.7 eV, below which a response of third order depends strongly on the gap, and may not be converged. So the lines' areas, the permittivity and any longitudinal frequency are unsettled, and nothing that rests on them counts as a value.", "Its lines under 50 cm⁻¹ aren't counted among the strongest, in the shares or in the efficiencies. They lie close to the laser's own line, and their areas go nearly as the inverse square of an unsure frequency. As calculated, and in percent of the strongest line above 50 cm⁻¹, those areas are 19 at 36, 2 at 42 and 81 at 50 cm⁻¹.", "By the unsettled areas, the line of largest area above 50 cm⁻¹, at 132 cm⁻¹ and of symmetry A1, has an efficiency of 988936 × 10⁻⁹ per cm and steradian, and 34% of the area of all the transverse lines above 50 cm⁻¹. Together, they have 2916325 × 10⁻⁹ per cm and steradian.", "In the vibration at 132 cm⁻¹, with the largest move of an atom taken as 0.1 Å, the first-order changes of length include +0.05 Å for Cu–S (2.30 Å long) and −0.07 Å for Cu–Se (2.43 Å long).", "With a least direct gap of only 0.07 eV in r²SCAN, the Raman strengths are rough, and in our test a gap of 1.2 eV gave ZnO the wrong strongest line. They grow fast as a gap narrows, so any error in the gap shows in them, and a laser of 2.33 eV that is near the real gap, or above it, gives other strengths, by resonance.", "A separate calculation of its harmonic spectrum, by frozen waves, found no imaginary mode at its own wavevectors."]}, "run_times": {"this_property": ["r²SCAN DFPT Γ-point phonons with their ground state (8 atoms, 432 k-points): 17 min on 16 vCPUs (AMD EPYC).", "r²SCAN DFPT Γ-point phonons, permittivity and Born charges with their ground state (8 atoms, 200 k-points, 14×14×14 k-mesh for the density and further k-points of its own for the field's response): 2.9 min on 16 vCPUs (AMD EPYC).", "r²SCAN DFPT Raman tensors and χ⁽²⁾ with their ground state (8 atoms, 4×4×4 k-mesh, 9×9×9 k-mesh for the density and further k-points of its own for the field's response): 9.3 min on 16 vCPUs (AMD EPYC).", "Together these used 7.9 vCPU-hours."]}}